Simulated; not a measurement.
{"formula": "HfNi6Ge4", "space_group": "P-6m2", "property": "band gap", "method": {"name": "HSE06, without phonons or spin–orbit coupling", "program": "dft", "known_error": "In our tests HSE06 closed several narrow gaps, of up to 0.3 eV, and an optical one of 0.75 eV. A zero can also be false where the real crystal has a lower symmetry."}, "values": {"band_gap_eV": 0.0}, "structure": {"cell": {"a": 6.747, "c": 3.617}, "sites": [["Hf", "1a", 0, 0, 0], ["Ni", "3j", 0.5358, 0.4642, 0], ["Ni", "3k", 0.2016, 0.7984, 0.5], ["Ge", "1c", "1/3", "2/3", 0], ["Ge", "3k", 0.8118, 0.1882, 0.5]], "relaxed_in": "r²SCAN", "starting_structure": "a calculated one from the Alexandria database"}, "ground_state": {"method": "r²SCAN", "program": "dft", "energy_above_hull_meV_per_atom": 33, "band_gap_eV": 0.0, "band_gap_with_spin_orbit_eV": 0.0, "magnetic_order": "none"}, "run_times": {"this_property": ["HSE06 single point with band energies (11 atoms, 128 k-points, bands at 4 k-points): 65 s on 16 vCPUs (AMD EPYC)."]}}